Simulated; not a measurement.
{"formula": "C16H15N3S2", "space_group": "P-1", "property": "effective masses", "method": {"name": "r²SCAN+rVV10 without spin–orbit coupling or phonons, as the bare bands' conductivity masses, averaged over each edge's carriers at 300 K", "program": "The DFT code and BoltzTraP2 26.3.1"}, "notes": ["A carrier's mass is the harmonic mean over directions.", "The distance to the next band is the least at one k-point, among the states within 0.1 eV of the edge.", "A density-of-states mass gives the effective density of states at 300 K, and can lie under the conductivity mass where a band isn't parabolic.", "Coordinates of k are in the reciprocal axes of the conventional cell.", "The remaining notes are on the crystal's structure and ground state.", "In a crystal of molecules, the gap in r²SCAN+rVV10 was typically 35 to 45% narrower than by G₀W₀ in our tests."], "values": {"electron_mass_mₑ": 4.7, "electron_masses_by_direction_mₑ": {"at 6° from a": 2.5, "at 5° from the normal to the ac plane": 5.7, "at 10° from c": 14}, "electron_density_of_states_mass_mₑ": 3.9, "effective_density_of_conduction_states_at_300_K_per_cm3": 1.9e+20, "conduction_bottom_at": "zone-boundary point k = (0.5, 0.5, 0)", "distance_to_the_next_conduction_band_eV": 0.03, "hole_mass_mₑ": 5.9, "hole_masses_by_direction_mₑ": {"at 18° from [1−11]": 2.2, "at 14° from b": 32, "at 35° from the normal to the bc plane": 40}, "hole_density_of_states_mass_mₑ": 6.9, "effective_density_of_valence_states_at_300_K_per_cm3": 4.5e+20, "valence_top_at": "zone-boundary point k = (0.5, 0, 0.5)", "distance_to_the_next_valence_band_eV": 0.0}, "structure": {"cell": {"a": 5.263, "b": 10.16, "c": 14.437, "alpha": 75.03, "beta": 83.38, "gamma": 77.45}, "sites": [["C", "2i", -0.0045, 0.1452, 0.3945], ["C", "2i", 0.0285, 0.1175, 0.8515], ["C", "2i", 0.0411, 0.2686, 0.513], ["C", "2i", 0.1291, 0.1586, 0.4677], ["C", "2i", 0.1832, 0.6341, 0.5195], ["C", "2i", 0.1695, 0.2852, 0.5916], ["C", "2i", 0.2279, 0.7576, 0.6363], ["C", "2i", 0.2374, 0.4399, 0.1937], ["C", "2i", 0.3155, 0.6466, 0.5935], ["C", "2i", 0.2947, 0.3084, 0.1759], ["C", "2i", 0.3142, 0.6336, 0.9104], ["C", "2i", 0.3976, 0.8738, 0.8937], ["C", "2i", 0.3912, 0.2054, 0.6295], ["C", "2i", 0.3865, 0.505, 0.8887], ["C", "2i", 0.4756, 0.7305, 0.8772], ["C", "2i", 0.4944, 0.7643, 0.2956], ["H", "2i", 0.0632, 0.0582, 0.3614], ["H", "2i", 0.0591, 0.4723, 0.235], ["H", "2i", 0.0765, 0.3729, 0.6218], ["H", "2i", 0.135, 0.6591, 0.953], ["H", "2i", 0.1634, 0.2367, 0.2035], ["H", "2i", 0.2537, 0.5487, 0.4851], ["H", "2i", 0.2647, 0.7065, 0.1763], ["H", "2i", 0.3008, 0.0815, 0.4916], ["H", "2i", 0.2645, 0.4274, 0.9129], ["H", "2i", 0.3342, 0.7689, 0.6928], ["H", "2i", 0.321, 0.8728, 0.9675], ["H", "2i", 0.4125, 0.3274, 0.7309], ["H", "2i", 0.4898, 0.5713, 0.6174], ["H", "2i", 0.4422, 0.0699, 0.1241], ["H", "2i", 0.4945, 0.116, 0.6034], ["N", "2i", 0.1827, 0.8024, 0.1928], ["N", "2i", 0.2821, 0.8435, 0.2607], ["N", "2i", 0.3934, 0.5321, 0.1628], ["S", "2i", 0.1346, 0.9614, 0.8151], ["S", "2i", 0.169, 0.1651, 0.9317]], "relaxed_in": "r²SCAN+rVV10", "starting_structure": "a measured one from the Crystallography Open Database"}, "ground_state": {"method": "r²SCAN+rVV10", "program": "dft", "energy_above_hull_meV_per_atom": 234, "magnetic_order": "none"}, "notes_on_the_results": {"on_the_method": {"known_error": "We have no test on crystals of molecules or on bands as narrow as its electrons' and holes', whose masses depend strongly on the functional, and whose real carriers often hop as small polarons."}}, "run_times": {"this_property": ["r²SCAN+rVV10 single point with band energies, 5 runs (72 atoms, 16 k-points): from 30 s (bands at 50 k-points) to 44 s (bands at 164 k-points) on 16 vCPUs, summing to 3.1 min.", "BoltzTraP2, band interpolation and Boltzmann transport (72 atoms, 6 bands, 463 irreducible k-points): 5 s on 4 vCPUs (AMD EPYC).", "Together these used 50 vCPU-minutes."]}}